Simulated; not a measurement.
{"formula": "Li3Fe(BO3)2", "space_group": "P-1", "property": "band gap", "method": {"name": "HSE06, without phonons or spin–orbit coupling", "program": "dft", "known_error": "In our tests on 44 magnetic insulators of 3d metals, HSE06 missed the measured gap, mostly an edge of absorption, by 0.7 eV on average, and was usually too wide."}, "notes": ["Whether the gap is direct is judged in the zone of the magnetic cell, which is twice as large as the crystal's primitive cell and folds its bands.", "Excitations within a partly filled d shell can absorb light far below this gap.", "The remaining notes are on the crystal's structure and ground state.", "r²SCAN+U can choose the wrong magnetic order, or give one to a crystal that really has none."], "caution": "The crystal's structure or ground state is in some doubt; see the notes after the results.", "values": {"band_gap_eV": 4.18, "gap_type": "direct", "least_direct_gap_eV": 4.18, "sizes_of_the_largest_moments_within_atomic_spheres_μB": {"Fe": 3.83, "O": 0.12}}, "structure": {"cell": {"a": 4.983, "b": 6.218, "c": 7.898, "alpha": 75.09, "beta": 89.48, "gamma": 89.63}, "sites": [["Li", "2i", 0.1684, 0.2587, 0.3894], ["Li", "2i", 0.1764, 0.9655, 0.7393], ["Li", "2i", 0.3223, 0.0973, 0.0736], ["Fe", "2i", 0.3511, 0.4476, 0.7312], ["B", "2i", 0.1642, 0.6773, 0.0865], ["B", "2i", 0.3363, 0.8312, 0.4277], ["O", "2i", 0.115, 0.3211, 0.9117], ["O", "2i", 0.2034, 0.9913, 0.3129], ["O", "2i", 0.2192, 0.7206, 0.5878], ["O", "2i", 0.2889, 0.5155, 0.2187], ["O", "2i", 0.3044, 0.8305, 0.968], ["O", "2i", 0.3953, 0.2262, 0.6006]], "relaxed_in": "r²SCAN+U (U = 2.5 eV on Fe)", "starting_structure": "a calculated one from the Alexandria database"}, "ground_state": {"method": "r²SCAN+U", "program": "dft", "energy_above_hull_meV_per_atom": 30, "band_gap_eV": 2.99, "magnetic_order": "antiferromagnetic"}, "notes_on_the_results": {"notes": ["The remaining notes are on the crystal's structure and ground state.", "Another structure of this formula, one from the Materials Project in space group P2_1/c, lies 20 meV per atom below the crystal."]}, "run_times": {"this_property": ["HSE06 single point with band energies (48 atoms, 3×3×3 k-mesh, bands at 8 k-points, spin-polarised): 1.7 min on 32 vCPUs (Intel Xeon)."]}}